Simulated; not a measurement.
{"formula": "Ba2CrTaS6", "space_group": "R-3m", "property": "infrared spectrum", "method": {"name": "r²SCAN, from the harmonic vibrations at Γ and the Born charges, with those charges from Berry phases, and with the electronic permittivity in PBEsol+U (U = 2.8 eV on Cr)", "program": "dft", "known_error": "In our tests of r²SCAN on 200 measured infrared and Raman lines of 41 crystals, half of the frequencies were within 1.6% and nine in ten within 7%, soft ones worst, but no intensity was compared with a measurement; none of those tests was on a magnet."}, "notes": ["By symmetry, the optical modes are 7A1g + 9Eg, seen in Raman spectra alone; 8A2u + 10Eu, seen in infrared spectra alone; and 2A1u + 2A2g, seen in neither.", "Only a few kinds of bond are examined in naming a mode's motion, so it may also stretch others.", "The magnetic order has less symmetry than the atoms, and the modes are averaged over its domains, so any splitting that it causes is left out.", "The lines are at their harmonic, transverse frequencies, and a negative one is imaginary. Stability away from Γ wasn't calculated. Intensities are areas, averaged over directions and for a mole of the formula as it's written. A relative one has the largest as 100, and is null where symmetry forbids the line. Brackets give the direction of the field that is absorbed. Only the main shares of the kinetic energy are given.", "The values leave out spin–orbit coupling.", "The remaining notes are on the crystal's structure and ground state.", "r²SCAN can choose the wrong magnetic order, or give one to a crystal that really has none."], "caution": "Some of these results are doubtful; see the notes after them.", "structure": {"cell": {"a": 6.83, "c": 34.289}, "sites": [["Ba", "6c", 0, 0, 0.1204], ["Ba", "6c", 0, 0, 0.2938], ["Cr", "6c", 0, 0, 0.4146], ["Ta", "3a", 0, 0, 0], ["Ta", "3b", 0, 0, 0.5], ["S", "18h", 0.1628, 0.8372, 0.4564], ["S", "18h", 0.1666, 0.8334, 0.6256]], "relaxed_in": "r²SCAN", "starting_structure": "a calculated one from the Alexandria database"}, "values": {"infrared_active_lines": 18, "strongest_line_cm-1": null, "as_calculated_for_the_unstable_structure": {"strongest_line_cm-1": 321, "its_intensity_km_per_mol": 2382, "total_intensity_km_per_mol": 8190, "highest_polar_longitudinal_frequency_cm-1": 404, "lines": [{"frequency_cm-1": -65, "symmetry": "A2g", "relative_intensity": null, "raman_active": false, "kinetic_energy": "S 100%"}, {"frequency_cm-1": -33, "symmetry": "Eg", "relative_intensity": null, "raman_active": true, "kinetic_energy": "S 89%"}, {"frequency_cm-1": 48, "symmetry": "Eu (⊥ c)", "relative_intensity": 1, "raman_active": false, "kinetic_energy": "Ba 54%, Ta 34%"}, {"frequency_cm-1": 49, "symmetry": "A2u (∥ c)", "relative_intensity": 0, "raman_active": false, "kinetic_energy": "Ba 90%"}, {"frequency_cm-1": 56, "symmetry": "A1u", "relative_intensity": null, "raman_active": false, "kinetic_energy": "S 100%"}, {"frequency_cm-1": 60, "symmetry": "A1g", "relative_intensity": null, "raman_active": true, "kinetic_energy": "Ba 100%"}, {"frequency_cm-1": 60, "symmetry": "A2u (∥ c)", "relative_intensity": 2, "raman_active": false, "kinetic_energy": "Ba 58%, Ta 24%"}, {"frequency_cm-1": 61, "symmetry": "Eg", "relative_intensity": null, "raman_active": true, "kinetic_energy": "Ba 86%"}, {"frequency_cm-1": 65, "symmetry": "Eg", "relative_intensity": null, "raman_active": true, "kinetic_energy": "Ba 100%"}, {"frequency_cm-1": 66, "symmetry": "A1g", "relative_intensity": null, "raman_active": true, "kinetic_energy": "Ba 99%"}, {"frequency_cm-1": 69, "symmetry": "Eu (⊥ c)", "relative_intensity": 6, "raman_active": false, "kinetic_energy": "Ba 54%, Ta 29%"}, {"frequency_cm-1": 70, "symmetry": "Eu (⊥ c)", "relative_intensity": 4, "raman_active": false, "kinetic_energy": "Ba 45%, Ta 35%"}, {"frequency_cm-1": 98, "symmetry": "A2g", "relative_intensity": null, "raman_active": false, "kinetic_energy": "S 100%"}, {"frequency_cm-1": 101, "symmetry": "Eu (⊥ c)", "relative_intensity": 10, "raman_active": false, "kinetic_energy": "S 78%"}, {"frequency_cm-1": 103, "symmetry": "A1u", "relative_intensity": null, "raman_active": false, "kinetic_energy": "S 100%"}, {"frequency_cm-1": 116, "symmetry": "Eg", "relative_intensity": null, "raman_active": true, "kinetic_energy": "S 64%, Cr 31%"}, {"frequency_cm-1": 117, "symmetry": "A2u (∥ c)", "relative_intensity": 13, "raman_active": false, "kinetic_energy": "Ta 64%, S 28%"}, {"frequency_cm-1": 130, "symmetry": "Eu (⊥ c)", "relative_intensity": 69, "raman_active": false, "kinetic_energy": "Ta 49%, S 40%"}, {"frequency_cm-1": 134, "symmetry": "A2u (∥ c)", "relative_intensity": 78, "raman_active": false, "kinetic_energy": "S 53%, Ta 42%"}, {"frequency_cm-1": 148, "symmetry": "Eu (⊥ c)", "relative_intensity": 0, "raman_active": false, "kinetic_energy": "S 93%"}, {"frequency_cm-1": 193, "symmetry": "Eu (⊥ c)", "relative_intensity": 4, "raman_active": false, "kinetic_energy": "S 79%, Cr 16%"}, {"frequency_cm-1": 195, "symmetry": "A1g", "relative_intensity": null, "raman_active": true, "kinetic_energy": "Cr 58%, S 42%"}, {"frequency_cm-1": 201, "symmetry": "Eg", "relative_intensity": null, "raman_active": true, "kinetic_energy": "S 91%"}, {"frequency_cm-1": 216, "symmetry": "Eg", "relative_intensity": null, "raman_active": true, "kinetic_energy": "S 83%, Cr 17%"}, {"frequency_cm-1": 220, "symmetry": "A1g", "relative_intensity": null, "raman_active": true, "kinetic_energy": "S 91%"}, {"frequency_cm-1": 225, "symmetry": "A2u (∥ c)", "relative_intensity": 3, "raman_active": false, "kinetic_energy": "S 62%, Cr 21%, Ta 16%"}, {"frequency_cm-1": 243, "symmetry": "Eg", "relative_intensity": null, "raman_active": true, "kinetic_energy": "S 76%, Cr 24%"}, {"frequency_cm-1": 253, "symmetry": "Eu (⊥ c)", "relative_intensity": 0, "raman_active": false, "kinetic_energy": "S 84%"}, {"frequency_cm-1": 268, "symmetry": "A2u (∥ c)", "relative_intensity": 22, "raman_active": false, "kinetic_energy": "Cr 56%, S 40%", "motion": "stretches Cr–S"}, {"frequency_cm-1": 308, "symmetry": "Eu (⊥ c)", "relative_intensity": 7, "raman_active": false, "kinetic_energy": "S 75%, Cr 18%", "motion": "stretches Ta–S and Cr–S"}, {"frequency_cm-1": 310, "symmetry": "A1g", "relative_intensity": null, "raman_active": true, "kinetic_energy": "S 70%, Cr 30%", "motion": "stretches Cr–S"}, {"frequency_cm-1": 320, "symmetry": "Eg", "relative_intensity": null, "raman_active": true, "kinetic_energy": "S 87%", "motion": "stretches Ta–S and Cr–S"}, {"frequency_cm-1": 321, "symmetry": "Eu (⊥ c)", "relative_intensity": 100, "raman_active": false, "kinetic_energy": "S 88%", "motion": "stretches Cr–S and Ta–S"}, {"frequency_cm-1": 325, "symmetry": "Eg", "relative_intensity": null, "raman_active": true, "kinetic_energy": "S 95%", "motion": "stretches Cr–S and Ta–S"}, {"frequency_cm-1": 354, "symmetry": "A2u (∥ c)", "relative_intensity": 8, "raman_active": false, "kinetic_energy": "S 90%", "motion": "stretches Ta–S and Cr–S"}, {"frequency_cm-1": 389, "symmetry": "A2u (∥ c)", "relative_intensity": 15, "raman_active": false, "kinetic_energy": "S 87%", "motion": "stretches Ta–S and Cr–S"}, {"frequency_cm-1": 389, "symmetry": "A1g", "relative_intensity": null, "raman_active": true, "kinetic_energy": "S 100%", "motion": "stretches Ta–S"}, {"frequency_cm-1": 449, "symmetry": "A1g", "relative_intensity": null, "raman_active": true, "kinetic_energy": "S 97%", "motion": "stretches Ta–S and Cr–S"}]}}, "ground_state": {"method": "r²SCAN", "program": "dft", "energy_above_hull_meV_per_atom": 29, "magnetic_order": "antiferromagnetic"}, "notes_on_the_results": {"notes": ["HSE06 gave no electronic permittivity. One of its runs stopped before its end. So PBEsol stood in for HSE06, with a U of 2.8 eV on Cr. In our tests PBEsol+U's value was 8 to 34% above HSE06's in seven magnets, and 81% in one with a narrow gap, so it doesn't compare well with another crystal's in HSE06.", "No line or strength counts as a value, since the structure is unstable.", "The Born charges, as means over directions and each element's atoms, are 3.02 for Ba, 2.68 for Cr, 8.71 for Ta and −2.90 for S. A line's dipole needn't follow from the mean Born charges, since their principal values run from 4.74 to 12.08 for Ta and from −6.16 to −1.48 for S.", "An imaginary frequency means that in r²SCAN the crystal would distort along that vibration. Moving the atoms along the vibration at 65i cm⁻¹ would lower the space group to R-3.", "The remaining notes are on the crystal's structure and ground state.", "Without a U, the gap in r²SCAN of a compound with moments on an open d shell can be several times too narrow."]}, "run_times": {"this_property": ["r²SCAN finite-difference Γ-point phonons with their ground state (40 atoms, 24 k-points, spin-polarised): 56 min on 16 vCPUs (Intel Xeon).", "r²SCAN single point with Berry-phase polarisation, 37 runs (40 atoms, 144 k-points, spin-polarised): 60 s to 8.6 min each on 16 vCPUs, summing to 2.5 h.", "HSE06 single point (40 atoms, 12 k-points, spin-polarised): 5.6 min on 16 vCPUs (Intel Xeon).", "HSE06 DFPT permittivity and Born charges with their ground state, unfinished (40 atoms, 12 k-points, spin-polarised): 10 h on 32 vCPUs (AMD EPYC).", "PBEsol+U single point, 2 runs (40 atoms, spin-polarised): 13 s (12 k-points) and 27 s (48 k-points) on 16 vCPUs (AMD EPYC).", "PBEsol+U single point with band energies, 2 runs (40 atoms, 48 k-points, spin-polarised): 44 s (bands at 5 k-points) and 90 s (bands at 42 k-points) on 16 vCPUs.", "PBEsol+U DFPT permittivity and Born charges with their ground state (40 atoms, 48 k-points, further k-points of its own for the field's response, spin-polarised): 13 min on 16 vCPUs (AMD EPYC).", "Together these used 381 vCPU-hours."]}}